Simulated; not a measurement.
{"step": "CH2CHCHCH2O* + O* → CH2CHCCH2O* + OH*", "face": "Ru(10-15)", "about": "Part of a network of reactions for the thermal atomic layer deposition of Ru on itself. The slab was cut from the crystal at rev-vdW-DF2's lattice (a = 2.711, c = 4.276 Å), and is 7.2 Å thick, with its lowest 50% of atoms held. It has narrow (0001) terraces, between steps of both close-packed sorts. In rev-vdW-DF2's tests of this slab with Cl, CO and an adatom, a finer k-mesh than the energies' moved an energy of adsorption by up to 0.01 eV (0.6%), a wider cell (where the site was the same) by 0.01 eV (0.6%), and more held layers by 0.13 eV (7.0%), where the percentages are of those energies' mean size.", "method": "Plane-wave PAW DFT in our DFT code. rev-vdW-DF2 made the structures and vibrations, from starts that learned potentials proposed, and r²SCAN+rVV10, optB88-vdW and RPBE are single points on those structures. optB88-vdW is close kin to rev-vdW-DF2, so their agreement shows little, and RPBE has no dispersion, so it binds large fragments too weakly. A star marks what is adsorbed. Each fragment is alone in its cell on a clean face, where a film that grows is crowded and rough. Energies are electronic, with no zero-point energy unless they say so. The slab is Ru80, with its lowest 40 atoms held, in a cell of 1.35 nm² by 25 Å, with a dipole correction. Its k-mesh is 2×2 shifted for structures and 3×3 for energies, which are extrapolated from a Gaussian smearing of 0.2 eV. Each energy had a search for lower electronic states. rev-vdW-DF2's also tested for a magnet, and the other methods have spin only where it found one. Wavenumbers are with the slab held still, so by the reduced mass the stretch of a bond to one of its atoms is too low, by up to about half where that atom is much the lighter. Reactants and products are each at their lowest found, and apart, from runs that aren't among those timed here. Atoms count as bonded within 1.22 times the sum of their covalent radii plus 0.1 Å, and hollows of different stacking aren't told apart.", "search": "The learned potential PET-MAD began 18 scans and 40 guesses with the bonds half made, and refined the lowest, which it also tried at 24 other places. Another learned potential climbed from 32 copies of the lowest tops. DFT tried 4 of the lowest paths, and a lower one may exist. Moves between sites and conformers are taken to be faster than the step. One calculator jumped between all these structures, which is the likely cause of any warning on its trajectory's energy.", "known_errors": ["Against 15 barriers of small molecules on Ru, Rh, Ir and NiAl, derived from measurements (three are those of functionals that match molecular beams, one of them RPBE), the mean absolute error was 0.41 eV (46% of the mean size) in rev-vdW-DF2, 0.50 (55%) in r²SCAN+rVV10, 0.35 (39%) in optB88-vdW and 0.16 (18%) in RPBE. On average rev-vdW-DF2 put the 7 from the gas 0.56 eV (77%) too low, the 5 splittings on the surface 0.29 eV (31%) too low and the 3 recombinations 0.28 eV (22%) too high. In rev-vdW-DF2, 29 differences between them of over 0.2 eV (0.87 on average) were 58% off, and 86% had the right sign. So rev-vdW-DF2 missed our pass mark (0.2 eV and 25%, with differences under 50% off and 85% right in sign). RPBE met it. Trends between faces are barely tested. No measured case had a halogen, a precursor or a large ligand, or was on Mo or a silicide.", "A random 162 steps were searched again on PET-MAD alone, about three times as hard and from another seed. In rev-vdW-DF2 its top was over 0.1 eV lower (about 14% of a typical barrier) in 24, and that much higher in 11. Only 10 of the lower ones were converged saddles that lead to the products, and those were at most 0.5 eV lower.", "As a test of the program alone, VASP made r²SCAN+rVV10 single points on the same structures for 1099 steps of smaller fragments without spin. Its barriers differed from our DFT code's by a mean 0.004 eV (0.6% of their mean size), and by at most 0.03."], "outcome": "The top is a saddle that was converged on DFT's forces, with a negative curvature along its mode. DFT relaxations from its two sides gave the structures before and after it. Those could stop at 0.05 eV/Å, so either may be a shelf and no true minimum.", "top_above_the_reactants_eV": {"rev-vdW-DF2": 1.9, "r²SCAN+rVV10": 1.95, "optB88-vdW": 2.02, "RPBE": 2.43, "range": "0.53 eV, 26% of their mean size (0.12 eV without RPBE)"}, "reaction_energy_eV": {"rev-vdW-DF2": 0.36, "r²SCAN+rVV10": 0.26, "optB88-vdW": 0.46, "RPBE": 0.9, "range": "0.64 eV, 129% of their mean size (0.20 eV without RPBE)", "signs": "agree"}, "rates": {"about": "By transition-state theory, at kT/h over the highest in free energy of the top and the two sides, with no tunnelling, diffusion or count of equivalent paths. Where two fragments meet, a constant is per site, and is to be multiplied by both coverages. The adsorbate's atoms vibrate harmonically on a rigid slab, with imaginary modes and those under 50 cm⁻¹ raised to that, which understates the entropy of what is loosely bound.", "°C": [200, 300, 400], "forward": {"rev-vdW-DF2_zero_point_change_to_the_top_eV": -0.21, "rev-vdW-DF2_prefactor_over_the_top_at_300_°C_per_s": "3.6e+12", "log10_rate_constant_per_s": {"rev-vdW-DF2": [-5.6, -2.4, -0.1], "r²SCAN+rVV10": [-6.1, -2.8, -0.4], "optB88-vdW": [-6.9, -3.4, -1.0], "RPBE": [-11.2, -7.0, -4.1], "range": [5.6, 4.6, 4.0], "range_without_RPBE": [1.3, 1.0, 0.9]}}, "backward": {"rev-vdW-DF2_zero_point_change_to_the_top_eV": -0.15, "rev-vdW-DF2_prefactor_over_the_top_at_300_°C_per_s": "6.9e+12", "log10_rate_constant_per_s": {"rev-vdW-DF2": [-2.0, 0.6, 2.5], "r²SCAN+rVV10": [-3.5, -0.6, 1.4], "optB88-vdW": [-2.2, 0.5, 2.4], "RPBE": [-2.0, 0.7, 2.5], "range": [1.5, 1.3, 1.1], "range_without_RPBE": [1.5, 1.2, 1.1]}}}, "in_rev-vdW-DF2": {"apart": {"CH2CHCHCH2O*": "C to 1 Ru (×3); O to 1 Ru", "O*": "O to 2 Ru", "CH2CHCCH2O*": "C to 1 Ru (×2); C to 2 Ru; O to 2 Ru", "OH*": "O to 2 Ru"}, "along_the_path": {"before": {"eV_against_the_top_on_the_structures_mesh": -1.36, "parting_C6–H7_Å": 1.1, "forming_H7–O12_Å": 3.0, "bonded": "C to 1 Ru (×3); O to 1 Ru; O to 3 Ru"}, "top": {"eV_against_the_top_on_the_structures_mesh": 0.0, "parting_C6–H7_Å": 1.41, "forming_H7–O12_Å": 1.23, "bonded": "C to 1 Ru (×2); C to 2 Ru; O to 1 Ru; O to 3 Ru"}, "after": {"eV_against_the_top_on_the_structures_mesh": -0.97, "parting_C6–H7_Å": 3.88, "forming_H7–O12_Å": 0.97, "bonded": "C to 1 Ru (×2); C to 2 Ru; O to 1 Ru; O to 3 Ru"}}, "at_the_top": {"bonds_to_the_slab_Å": {"C1–Ru(s)": [2.12], "C4–Ru(s)": [2.26], "C6–Ru(s)": [2.17, 2.33], "O11–Ru(s)": [1.9], "O12–Ru(s)": [2.08, 2.12, 2.34]}, "own_bonds_Å": {"C1–C4": 1.45, "C4–C6": 1.46, "C6–C8": 1.54, "C8–O11": 1.42, "H7–O12": 1.23}, "bader_charge_e": -1.53, "bader_charges_e": {"C1": -0.18, "C4": -0.12, "C6": -0.4, "C8": 0.5, "O11": -0.95, "O12": -0.95}, "work_function_eV": {"clean": 4.87, "with_it": 4.72}, "d_band_centre_of_the_bonded_atoms_when_clean_eV": -1.42, "largest_move_of_a_slab_atom_Å": 0.13, "wavenumbers_cm-1": "1392i 100 130 149 162 256 275 309 364 373 429 460 478 503 596 627 792 825 916 925 949 997 1031 1111 1136 1193 1224 1305 1335 1378 1396 2827 2896 2907 2959 2994", "structure_Å": "C1 0.00 0.00 1.46; H2 -1.04 0.20 1.17; H3 0.33 0.65 2.29; C4 0.38 -1.39 1.59; H5 1.02 -1.63 2.46; C6 -0.23 -2.54 0.93; H7 -1.63 -2.45 0.89; C8 -0.16 -3.86 1.72; H9 -1.01 -4.51 1.43; H10 -0.25 -3.64 2.80; O11 1.04 -4.62 1.57; O12 -2.84 -2.62 0.86; Ru(s) 1.32 0.49 -0.13; Ru(s) 1.63 -2.17 -0.13; Ru(s) -0.68 -2.45 -1.36; Ru(s) 1.91 -4.85 -0.11; Ru(s) -3.06 -1.33 -0.76; Ru(s) -2.78 -4.01 -0.74; Ru(s) -5.00 -2.90 0.00"}}, "run_times": ["a search for a fragment's poses with the learned potential PET-MAD (91 atoms): 586 s on 16 vCPUs (AMD EPYC).", "a search for a step's saddles with the learned potential PET-MAD (92 atoms): 1,545 s on 16 vCPUs (Intel Xeon).", "rev-vdW-DF2 search for a saddle and its ends in our DFT code, with the learned potential PET-MAD choosing the steps, 2 runs (92 atoms): 929 to 1,363 s each on 16 vCPUs (AMD EPYC, Intel Xeon).", "rev-vdW-DF2 relaxation of a slab in our DFT code (80 atoms): 45 s on 16 vCPUs (AMD EPYC).", "rev-vdW-DF2 single point on a slab in our DFT code, with a search for lower electronic states, 3 runs (80 to 92 atoms): 31 to 1,639 s each on 16 vCPUs (AMD EPYC, Intel Xeon).", "r²SCAN+rVV10 single point on a slab in our DFT code, with a search for lower electronic states, 2 runs (80 to 92 atoms): 170 to 400 s each on 16 vCPUs (AMD EPYC, Intel Xeon).", "optB88-vdW single point on a slab in our DFT code, with a search for lower electronic states, 2 runs (80 to 92 atoms): 45 to 156 s each on 16 vCPUs (AMD EPYC, Intel Xeon).", "RPBE single point on a slab in our DFT code, with a search for lower electronic states, 2 runs (80 to 92 atoms): 39 to 194 s each on 16 vCPUs (AMD EPYC, Intel Xeon).", "searches for saddles and their ends with a learned potential, and not DFT (92 atoms): 16 s on one shared H100.", "rev-vdW-DF2 force constants of an adsorbate by finite differences in our DFT code, 2 runs (92 atoms): 822 to 1,320 s each on 16 vCPUs (AMD EPYC)."]}